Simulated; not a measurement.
{"formula": "LaBiO3", "space_group": "Pnma", "property": "Bader charges", "method": {"name": "r²SCAN, with Bader's analysis of the density", "program": "our DFT code", "known_error": "In our tests on over 100 crystals, our DFT code's and VASP's mean charges of an element differed by 0.01 e in the median, and by about 0.3 e at most, in perchlorates, where our DFT code's match a calculation with all the electrons."}, "notes": ["A Bader charge is not an oxidation state: in a salt it's usually smaller, and in an alloy it also counts how the atoms share the space.", "Our own script averages the atoms' charges, and gives any maximum of the density on a bond between two like atoms of a non-metal or metalloid to those atoms.", "The values leave out spin–orbit coupling.", "The remaining notes are on the crystal's structure and ground state.", "With spin–orbit coupling a gap in r²SCAN is usually too narrow, so it needn't be nearer the real one than the gap without."], "values": {"mean_charges_e": {"La": 2.17, "Bi": 1.78, "O": -1.32}, "mean_basin_volumes_Å3": {"La": 18.8, "Bi": 20.4, "O": 15.6}}, "structure": {"cell": {"a": 6.55, "b": 8.756, "c": 6}, "sites": [["La", "4a", 0, 0, 0], ["Bi", "4c", 0.0225, 0.25, 0.4868], ["O", "4c", 0.4345, 0.25, 0.6736], ["O", "8d", 0.1728, 0.5764, 0.6508]], "relaxed_in": "r²SCAN", "starting_structure": "a calculated one from the Alexandria database"}, "ground_state": {"method": "r²SCAN", "program": "our DFT code", "energy_above_hull_meV_per_atom": 79, "magnetic_order": "none"}, "notes_on_the_results": {"notes": ["The remaining notes are on the crystal's structure and ground state.", "Without spin–orbit coupling, a wide gap in r²SCAN of an oxide of Bi is typically within about 10% of the measured edge of absorption."]}, "run_times": {"this_property": ["Our DFT code, r²SCAN single point with Bader charges (20 atoms, 120 k-points): 36 s on 4 vCPUs (AMD EPYC)."]}}